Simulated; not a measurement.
{"material": "amorphous SiO₂/largely crystalline HfO₂ with an oxide layer of 75% Lu and 25% V", "family": "dipole layers between amorphous silica and largely crystalline hafnia", "design": {"dopant": "Lu", "codopant": "V", "share": 25}, "added_cations_1e14_per_cm2": {"Lu": 5.44, "V": 1.81}, "method": "Learned potentials made this structure. NEP89 quenched the two films, and PET-MAD relaxed them, and then, with every mass set to 25 u, melted the middle of the stack at 5000 K, held it at 3200 K for 4.5 ps, cooled it to 1400 K in 9 ps and then to 100 K, and relaxed it. r²SCAN at 500 eV (PAW, Γ point, dipole correction) then relaxed it for up to 12 steps, towards 0.12 eV/Å. Atoms tagged 0 stayed where the potentials put them, and those tagged 2 moved as one body. The undoped stacks' and crystalline oxides' values were calculated beforehand in the DFT code, with the same PAW files. A threshold shift is the vacuum step of a blank, which is the same stack with a layer of HfO₂, less this stack's.", "check_against_measurements": "This method missed its check: for six elements, differences between mean shifts were 0.32 V off, where 0.25 was allowed and predicting no change gives 0.44. That supports a large change's direction, and not its size. The other quantities are unchecked. No measured shift was compared for Lu. No measured shift was compared for V.", "limits": "There is no silicon channel, gate metal or fixed charge, and the layer was put at the interface by hand. The potentials have no explicit long-range electrostatics. PET-MAD's energies favour large dipoles more than r²SCAN's do, so it probably exaggerates differences between layers. The slab's free faces can set its gap. The melt's height is fixed by an assumed volume for each oxide, which the added thickness mostly repeats.", "note": "This is one small glass. Its step scatters from glass to glass by 0.6 to 1.2 V, depending on the layer, so only the mean of many is a prediction. A state's shares are as the DFT code divides it among the atoms, and another division would give other shares.", "zero_of_the_shifts": "The blank only adds HfO₂ to HfO₂, which should shift nothing, yet its vacuum step lies 0.26 ± 0.05 V from that of the stack with no layer, for an unknown cause. So the zero of these shifts is unsure by about that much, and those from the blank were mostly more negative than the measured ones. This layer's mean shift is negative from the blank and positive from the stack with no layer, so the calculation doesn't show which way it moves a threshold.", "threshold_shift_of_all_cells_V": {"mean": -0.107, "standard_error": 0.081, "cells": 127, "mean_from_the_stack_with_no_layer": 0.166}, "r2SCAN": {"vacuum_step_hafnia_less_silica_eV": -2.705, "slab_gap_eV": 1.106, "highest_filled_state_shares": {"O": 0.94, "Si": 0.03, "Hf": 0.0, "Lu": 0.02, "V": 0.0}, "lowest_empty_state_shares": {"O": 0.28, "Si": 0.0, "Hf": 0.04, "Lu": 0.0, "V": 0.68}, "threshold_shift_V": 1.429, "largest_force_left_eV_per_angstrom": 0.118, "dopants": {"Lu": {"effective_coordination_number": 5.74, "oxygen_bond_angstrom": 2.257, "share_of_its_oxygens_on_Si": 0.5, "share_of_its_oxygens_on_Hf": 0.57}, "V": {"effective_coordination_number": 3.73, "oxygen_bond_angstrom": 1.706, "share_of_its_oxygens_on_Si": 0.12, "share_of_its_oxygens_on_Hf": 0.5}}, "Si_O_Si_bridges": 40, "oxygens_on_one_Si": 16, "O_O_bonds": 0}, "structure_from_the_learned_potentials": {"cell_angstrom": [10.5, 10.5, 29.0], "elements": "O O O O O O Si O Si Si Si O O O O O Si Si Si O O O O O O Si Si Si O O O Si O O O O Si O O O O Si O O O O Si Si O O Si Si O O Si O O O O O Si Si Si Si O O O Si O O O Si O O Hf O O Hf Hf Hf O O O Hf O O O O Hf O O O Hf O O Hf O O O O Hf O Hf O O Hf O O O O O O Hf Hf Hf O Hf Hf O O O Hf Hf O Hf O O O Hf O Hf O O O O O O O O Hf Hf O O Hf O O O Lu O O Lu O O O Lu Lu O V Lu O O O Lu V O O", "tags": "0100011001001011101011011001110111101000011011110111000011000001101010102222111211211221221221212221112212222111221111111222111212112121212222111111111111111111111111", "positions_angstrom": [[2.609, 7.785, 8.132], [4.299, 5.987, 16.338], [5.663, 5.964, 8.349], [4.306, 8.141, 6.184], [8.296, 1.01, 6.02], [4.979, 3.282, 14.327], [7.775, 0.414, 11.222], [8.242, 5.737, 7.344], [5.286, 4.387, 8.283], [10.27, 2.444, 13.753], [10.488, 8.053, 6.298], [6.395, 3.799, 7.273], [3.6, 0.206, 13.683], [2.153, 3.563, 5.564], [5.736, 3.755, 9.663], [3.5, 9.514, 10.314], [1.667, 3.32, 11.702], [8.825, 5.439, 5.857], [2.366, 8.736, 9.502], [3.838, 4.085, 7.621], [4.867, 1.352, 10.056], [5.759, 10.496, 15.351], [0.274, 1.742, 5.854], [0.431, 0.018, 16.23], [10.492, 6.471, 16.607], [6.728, 1.001, 6.35], [0.624, 3.317, 6.098], [3.835, 6.729, 14.961], [8.105, 7.044, 9.366], [1.17, 10.122, 9.635], [6.477, 1.127, 7.978], [5.695, 0.26, 9.149], [0.224, 3.44, 12.537], [9.266, 5.445, 14.704], [9.314, 0.452, 10.632], [6.797, 8.0, 7.368], [0.479, 3.946, 9.244], [1.538, 8.068, 5.78], [9.853, 0.628, 8.048], [2.889, 5.972, 6.108], [6.051, 10.086, 5.927], [0.772, 7.596, 11.713], [0.077, 2.415, 9.713], [4.785, 4.361, 5.204], [6.817, 10.122, 10.139], [1.658, 4.228, 10.348], [5.659, 2.598, 10.78], [10.44, 0.769, 9.524], [9.567, 6.902, 5.56], [10.163, 5.368, 9.295], [9.203, 6.801, 15.591], [9.748, 6.957, 9.257], [9.976, 4.324, 5.528], [4.895, 9.647, 8.248], [7.15, 6.618, 8.161], [6.222, 2.207, 5.367], [0.842, 6.388, 12.731], [1.944, 7.59, 10.578], [7.487, 4.775, 5.094], [0.604, 3.731, 7.652], [3.409, 4.463, 6.087], [5.507, 8.925, 6.93], [6.265, 3.812, 5.653], [4.213, 4.122, 13.202], [0.788, 9.07, 12.492], [0.049, 7.833, 7.949], [0.675, 1.089, 13.726], [2.859, 7.511, 6.548], [10.002, 7.645, 10.693], [9.984, 9.557, 5.949], [9.86, 8.215, 15.036], [9.77, 0.587, 6.441], [8.812, 3.456, 21.891], [1.82, 8.707, 21.898], [7.063, 10.12, 22.377], [3.563, 1.061, 23.906], [10.434, 4.57, 20.219], [3.513, 0.619, 18.218], [1.702, 3.188, 19.62], [5.314, 2.208, 23.479], [8.832, 4.408, 17.961], [7.813, 6.983, 16.362], [3.568, 8.752, 23.857], [1.031, 8.464, 16.511], [3.618, 9.974, 20.152], [1.816, 5.985, 22.089], [7.066, 6.311, 23.901], [1.693, 1.799, 17.908], [7.064, 4.87, 22.375], [1.815, 3.457, 21.894], [5.503, 10.366, 18.313], [5.318, 3.454, 21.892], [3.564, 10.12, 22.38], [10.113, 8.754, 17.957], [8.814, 8.705, 21.895], [7.023, 5.834, 17.788], [0.066, 6.311, 23.903], [5.313, 0.733, 22.091], [7.065, 1.062, 23.901], [2.589, 3.978, 12.919], [0.04, 6.004, 18.62], [0.25, 3.182, 15.176], [8.814, 2.208, 23.476], [3.566, 3.503, 23.851], [3.577, 7.455, 20.032], [1.817, 7.456, 23.481], [1.815, 0.735, 22.09], [0.064, 1.063, 23.904], [3.567, 6.309, 23.902], [10.269, 2.115, 19.439], [1.683, 4.68, 18.386], [3.569, 4.598, 20.27], [0.065, 10.122, 22.379], [3.565, 4.87, 22.375], [8.98, 8.589, 19.718], [7.322, 1.791, 16.828], [5.207, 3.387, 19.854], [4.639, 3.83, 16.18], [7.019, 4.556, 20.211], [4.186, 5.709, 13.701], [4.119, 2.007, 16.872], [5.316, 7.457, 23.477], [1.815, 2.208, 23.479], [0.064, 8.753, 23.854], [5.256, 8.704, 19.778], [6.677, 4.527, 16.21], [0.199, 7.311, 20.16], [8.815, 0.732, 22.089], [1.854, 8.477, 19.837], [5.313, 8.705, 21.892], [0.126, 0.384, 18.24], [7.112, 9.363, 20.259], [5.316, 5.982, 22.086], [6.954, 2.084, 19.429], [7.062, 8.754, 23.851], [3.593, 2.134, 19.628], [7.065, 3.504, 23.853], [1.894, 9.803, 18.302], [0.062, 3.504, 23.85], [0.065, 4.872, 22.376], [8.816, 7.457, 23.48], [8.816, 5.984, 22.089], [0.088, 9.938, 20.219], [8.738, 3.44, 19.745], [8.003, 10.186, 12.626], [5.685, 7.175, 18.553], [5.198, 4.456, 18.207], [8.44, 3.58, 15.658], [4.63, 8.102, 14.686], [2.685, 3.923, 15.627], [2.016, 1.836, 15.673], [1.821, 7.262, 18.102], [2.233, 7.097, 15.184], [4.856, 3.482, 11.872], [9.736, 9.949, 13.714], [1.115, 5.193, 14.424], [3.164, 10.055, 16.283], [7.029, 0.86, 18.136], [2.469, 10.433, 11.893], [7.068, 1.938, 11.279], [8.718, 2.214, 14.012], [8.52, 6.768, 18.979], [3.591, 5.993, 18.488], [4.366, 9.851, 14.963], [2.148, 1.854, 11.41], [8.509, 0.058, 18.415]]}, "structure_after_r2SCAN": {"cell_angstrom": [10.5, 10.5, 29.0], "elements": "O O O O O O Si O Si Si Si O O O O O Si Si Si O O O O O O Si Si Si O O O Si O O O O Si O O O O Si O O O O Si Si O O Si Si O O Si O O O O O Si Si Si Si O O O Si O O O Si O O Hf O O Hf Hf Hf O O O Hf O O O O Hf O O O Hf O O Hf O O O O Hf O Hf O O Hf O O O O O O Hf Hf Hf O Hf Hf O O O Hf Hf O Hf O O O Hf O Hf O O O O O O O O Hf Hf O O Hf O O O Lu O O Lu O O O Lu Lu O V Lu O O O Lu V O O", "tags": "0100011001001011101011011001110111101000011011110111000011000001101010102222111211211221221221212221112212222111221111111222111212112121212222111111111111111111111111", "positions_angstrom": [[2.609, 7.785, 8.132], [4.391, 5.771, 16.266], [5.663, 5.964, 8.349], [4.306, 8.141, 6.184], [8.296, 1.01, 6.02], [4.979, 2.997, 14.227], [7.811, 0.321, 11.192], [8.242, 5.737, 7.344], [5.286, 4.387, 8.283], [10.388, 2.198, 13.655], [10.488, 8.053, 6.298], [6.395, 3.799, 7.273], [3.528, 0.188, 13.77], [2.153, 3.563, 5.564], [5.786, 3.712, 9.63], [3.495, 9.429, 10.378], [1.726, 3.224, 11.607], [8.825, 5.439, 5.857], [2.373, 8.683, 9.521], [3.838, 4.085, 7.621], [4.906, 1.298, 10.051], [5.853, 10.292, 15.216], [0.274, 1.742, 5.854], [0.479, -0.3, 16.066], [10.506, 6.166, 16.468], [6.728, 1.001, 6.35], [0.624, 3.317, 6.098], [3.911, 6.521, 14.898], [8.104, 7.038, 9.369], [1.18, 10.071, 9.639], [6.477, 1.127, 7.978], [5.732, 0.228, 9.13], [0.297, 3.266, 12.493], [9.277, 5.126, 14.593], [9.364, 0.402, 10.655], [6.797, 8.0, 7.368], [0.469, 3.922, 9.235], [1.538, 8.068, 5.78], [9.853, 0.628, 8.048], [2.889, 5.972, 6.108], [6.051, 10.086, 5.927], [0.78, 7.458, 11.697], [0.099, 2.383, 9.724], [4.785, 4.361, 5.204], [6.865, 10.062, 10.086], [1.685, 4.194, 10.309], [5.732, 2.536, 10.724], [10.462, 0.73, 9.516], [9.567, 6.902, 5.56], [10.149, 5.336, 9.306], [9.196, 6.493, 15.456], [9.743, 6.932, 9.242], [9.976, 4.324, 5.528], [4.895, 9.647, 8.248], [7.15, 6.618, 8.161], [6.222, 2.207, 5.367], [0.864, 6.22, 12.684], [1.939, 7.495, 10.555], [7.487, 4.775, 5.094], [0.604, 3.731, 7.652], [3.409, 4.463, 6.087], [5.507, 8.925, 6.93], [6.265, 3.812, 5.653], [4.264, 3.941, 13.145], [0.796, 8.896, 12.534], [0.049, 7.833, 7.949], [0.815, 0.871, 13.576], [2.859, 7.511, 6.548], [9.998, 7.572, 10.706], [9.984, 9.557, 5.949], [9.846, 7.918, 14.926], [9.77, 0.587, 6.441], [8.873, 3.089, 21.762], [1.88, 8.34, 21.769], [7.123, 9.754, 22.247], [3.623, 0.694, 23.776], [10.488, 4.226, 20.096], [3.582, 0.314, 18.107], [1.753, 2.84, 19.479], [5.375, 1.841, 23.35], [8.904, 4.071, 17.833], [7.828, 6.674, 16.26], [3.628, 8.385, 23.727], [1.03, 8.119, 16.358], [3.675, 9.652, 20.025], [1.876, 5.618, 21.959], [7.126, 5.944, 23.772], [1.774, 1.472, 17.778], [7.124, 4.504, 22.246], [1.875, 3.09, 21.765], [5.584, 10.039, 18.185], [5.378, 3.087, 21.763], [3.624, 9.753, 22.251], [10.164, 8.441, 17.838], [8.874, 8.338, 21.766], [7.078, 5.502, 17.688], [0.126, 5.944, 23.774], [5.373, 0.366, 21.962], [7.125, 0.695, 23.772], [2.64, 3.866, 12.845], [0.099, 5.663, 18.489], [0.331, 2.898, 15.094], [8.874, 1.841, 23.347], [3.626, 3.136, 23.721], [3.625, 7.152, 19.907], [1.877, 7.089, 23.352], [1.875, 0.368, 21.961], [0.124, 0.696, 23.774], [3.627, 5.942, 23.772], [10.327, 1.78, 19.285], [1.752, 4.352, 18.278], [3.644, 4.277, 20.152], [0.125, 9.755, 22.25], [3.625, 4.504, 22.246], [9.038, 8.249, 19.59], [7.474, 1.446, 16.721], [5.255, 3.06, 19.718], [4.694, 3.559, 16.078], [7.086, 4.213, 20.086], [4.303, 5.501, 13.673], [4.248, 1.758, 16.833], [5.376, 7.09, 23.348], [1.875, 1.841, 23.35], [0.124, 8.386, 23.725], [5.323, 8.385, 19.654], [6.744, 4.19, 16.109], [0.254, 6.97, 20.028], [8.875, 0.365, 21.959], [1.893, 8.159, 19.693], [5.373, 8.338, 21.763], [0.199, 0.057, 18.085], [7.173, 9.049, 20.148], [5.376, 5.616, 21.957], [7.019, 1.746, 19.3], [7.122, 8.387, 23.722], [3.642, 1.816, 19.541], [7.125, 3.138, 23.724], [1.954, 9.485, 18.164], [0.122, 3.137, 23.721], [0.125, 4.505, 22.247], [8.876, 7.09, 23.35], [8.876, 5.617, 21.96], [0.154, 9.597, 20.094], [8.802, 3.1, 19.612], [7.988, 10.013, 12.563], [5.766, 6.855, 18.478], [5.269, 4.174, 18.106], [8.504, 3.247, 15.548], [4.632, 7.929, 14.557], [2.753, 3.659, 15.542], [2.158, 1.529, 15.484], [1.846, 6.933, 17.969], [2.299, 6.84, 15.111], [4.943, 3.42, 11.814], [9.698, 9.792, 13.702], [1.146, 4.954, 14.319], [3.32, 9.816, 16.232], [7.112, 0.521, 18.018], [2.405, 10.36, 11.921], [7.124, 1.858, 11.259], [8.864, 1.817, 13.933], [8.591, 6.434, 18.852], [3.642, 5.696, 18.383], [4.433, 9.678, 14.862], [2.27, 1.787, 11.308], [8.58, -0.29, 18.322]]}, "run_times": ["melt and quench of 2 cells with the learned potential PET-MAD, 64 runs (166 atoms): 2,154 to 5,784 s each on 4 vCPUs (AMD EPYC, Intel Xeon).", "r²SCAN relaxation, 128 runs (166 atoms): 105 to 1,331 s each on 16 vCPUs (AMD EPYC, Intel Xeon).", "HSE06 single point, 4 runs (166 atoms): 448 to 877 s each on 16 vCPUs (AMD EPYC, Intel Xeon)."]}